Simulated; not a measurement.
{"step": "CH3NH* → CH2NH* + H*", "face": "Ti₅Si₃(0001)", "about": "Part of a network of reactions for the thermal atomic layer deposition of Ti5Si3 on itself. The slab was cut from the crystal at rev-vdW-DF2's lattice (a = 7.444, c = 5.105 Å), and is 7.7 Å thick, with its lowest 53% of atoms held and Si and Ti outermost. In rev-vdW-DF2 it had the lowest surface energy of 13 endings of 3 low-index faces that aren't polar, each in its smallest cell, at chemical potentials midway between those of the film's equilibria with its two neighbouring solids. It's a magnet in rev-vdW-DF2, with up to 0.3 μB on an atom, and the learned potentials that proposed its structures take no spin. In rev-vdW-DF2's tests of this slab with Cl, CO and an adatom, a finer k-mesh than the energies' moved an energy of adsorption by up to 0.005 eV (0.2%), and more held layers by 0.08 eV (3.8%), where the percentages are of those energies' mean size. The moments lie in the slab's held underside, and the calculated crystal has none. They vary by a few μB a cell with the method and the k-mesh, at little cost in energy. r²SCAN+rVV10 would make the clean slab a stronger magnet, and 10 meV an atom lower than without spin, but that state isn't used.", "method": "Plane-wave PAW DFT in our DFT code. rev-vdW-DF2 made the structures and vibrations, from starts that learned potentials proposed, and r²SCAN+rVV10, optB88-vdW and RPBE are single points on those structures. optB88-vdW is close kin to rev-vdW-DF2, so their agreement shows little, and RPBE has no dispersion, so it binds large fragments too weakly. A star marks what is adsorbed. Each fragment is alone in its cell on a clean face, where a film that grows is crowded and rough. Energies are electronic, with no zero-point energy unless they say so. The slab is Ti54Si36, with its lowest 48 atoms held, in a cell of 1.44 nm² by 25 Å, with a dipole correction. Its k-mesh is 2×2 shifted for structures and 3×3 shifted for energies, which are extrapolated from a Gaussian smearing of 0.2 eV. Each energy had a search for lower electronic states. rev-vdW-DF2's also tested for a magnet, and the other methods have spin only where it found one. Wavenumbers are with the slab held still, so by the reduced mass the stretch of a bond to one of its atoms is too low, by up to about half where that atom is much the lighter. Reactants and products are each at their lowest found, and apart, from runs that aren't among those timed here. Atoms count as bonded within 1.22 times the sum of their covalent radii plus 0.1 Å, and hollows of different stacking aren't told apart.", "search": "The learned potential PET-MAD began 18 scans and 40 guesses with the bonds half made, and refined the lowest, which it also tried at 24 other places. Another learned potential climbed from 32 copies of the lowest tops. DFT tried 2 of the lowest paths, and a lower one may exist. Moves between sites and conformers are taken to be faster than the step. One calculator jumped between all these structures, which is the likely cause of any warning on its trajectory's energy.", "known_errors": ["Against 15 barriers of small molecules on Ru, Rh, Ir and NiAl, derived from measurements (three are those of functionals that match molecular beams, one of them RPBE), the mean absolute error was 0.41 eV (46% of the mean size) in rev-vdW-DF2, 0.50 (55%) in r²SCAN+rVV10, 0.35 (39%) in optB88-vdW and 0.16 (18%) in RPBE. On average rev-vdW-DF2 put the 7 from the gas 0.56 eV (77%) too low, the 5 splittings on the surface 0.29 eV (31%) too low and the 3 recombinations 0.28 eV (22%) too high. In rev-vdW-DF2, 29 differences between them of over 0.2 eV (0.87 on average) were 58% off, and 86% had the right sign. So rev-vdW-DF2 missed our pass mark (0.2 eV and 25%, with differences under 50% off and 85% right in sign). RPBE met it. Trends between faces are barely tested. No measured case had a halogen, a precursor or a large ligand, or was on Mo or a silicide.", "A random 162 steps were searched again on PET-MAD alone, about three times as hard and from another seed. In rev-vdW-DF2 its top was over 0.1 eV lower (about 14% of a typical barrier) in 24, and that much higher in 11. Only 10 of the lower ones were converged saddles that lead to the products, and those were at most 0.5 eV lower.", "As a test of the program alone, VASP made r²SCAN+rVV10 single points on the same structures for 1099 steps of smaller fragments without spin. Its barriers differed from our DFT code's by a mean 0.004 eV (0.6% of their mean size), and by at most 0.03."], "outcome": "The top is a saddle that was converged on DFT's forces, with a negative curvature along its mode. DFT relaxations from its two sides gave the structures before and after it. Those could stop at 0.05 eV/Å, so either may be a shelf and no true minimum.", "top_above_the_reactants_eV": {"rev-vdW-DF2": 0.8, "r²SCAN+rVV10": 0.86, "optB88-vdW": 0.86, "RPBE": 0.88, "range": "0.08 eV, 9% of their mean size (0.06 eV without RPBE)"}, "reaction_energy_eV": {"rev-vdW-DF2": -0.96, "r²SCAN+rVV10": -1.01, "optB88-vdW": -0.9, "RPBE": -0.72, "range": "0.29 eV, 32% of their mean size (0.11 eV without RPBE)", "signs": "agree"}, "rates": {"about": "By transition-state theory, at kT/h over the highest in free energy of the top and the two sides, with no tunnelling, diffusion or count of equivalent paths. Where two fragments meet, a constant is per site, and is to be multiplied by both coverages. The adsorbate's atoms vibrate harmonically on a rigid slab, with imaginary modes and those under 50 cm⁻¹ raised to that, which understates the entropy of what is loosely bound.", "°C": [200, 300, 400], "forward": {"rev-vdW-DF2_zero_point_change_to_the_top_eV": -0.15, "rev-vdW-DF2_prefactor_over_the_top_at_300_°C_per_s": "2.0e+12", "log10_rate_constant_per_s": {"rev-vdW-DF2": [5.3, 6.6, 7.5], "r²SCAN+rVV10": [4.7, 6.1, 7.0], "optB88-vdW": [4.8, 6.1, 7.1], "RPBE": [4.5, 5.9, 6.9], "range": [0.8, 0.7, 0.6], "range_without_RPBE": [0.6, 0.5, 0.5]}}, "backward": {"rev-vdW-DF2_zero_point_change_to_the_top_eV": -0.03, "rev-vdW-DF2_prefactor_over_the_top_at_300_°C_per_s": "1.2e+13", "log10_rate_constant_per_s": {"rev-vdW-DF2": [-5.4, -2.2, 0.2], "r²SCAN+rVV10": [-6.6, -3.1, -0.6], "optB88-vdW": [-5.4, -2.1, 0.2], "RPBE": [-3.7, -0.7, 1.4], "range": [2.9, 2.4, 2.0], "range_without_RPBE": [1.2, 1.0, 0.8]}}}, "in_rev-vdW-DF2": {"apart": {"CH3NH*": "C to 1 Ti; H to 1 Ti; N to 3 Ti", "CH2NH*": "C to 1 Si and 1 Ti; H to 1 Ti; N to 3 Ti", "H*": "H to 3 Ti"}, "along_the_path": {"before": {"eV_against_the_top_on_the_structures_mesh": -0.81, "parting_C1–H4_Å": 1.14, "bonded": "C to 1 Ti; H to 1 Ti; N to 3 Ti"}, "top": {"eV_against_the_top_on_the_structures_mesh": 0.0, "parting_C1–H4_Å": 1.66, "bonded": "C to 1 Ti; H to 1 Si and 1 Ti; N to 3 Ti"}, "after": {"eV_against_the_top_on_the_structures_mesh": -0.19, "parting_C1–H4_Å": 2.28, "bonded": "C to 1 Ti; H to 1 Si and 1 Ti; N to 3 Ti"}}, "at_the_top": {"bonds_to_the_slab_Å": {"C1–Ti(s)": [2.24], "H4–Si(s)": [1.82], "H4–Ti(s)": [1.83], "N5–Ti(s)": [2.12, 2.28, 2.31]}, "own_bonds_Å": {"C1–H2": 1.1, "C1–H3": 1.1, "C1–N5": 1.44, "N5–H6": 1.05}, "bader_charge_e": -1.07, "bader_charges_e": {"C1": 0.1, "H2": 0.03, "H3": 0.04, "H4": -0.26, "N5": -1.28, "H6": 0.29}, "work_function_eV": {"clean": 4.54, "with_it": 4.28}, "d_band_centre_of_the_bonded_atoms_when_clean_eV": 0.95, "moment_of_the_cell_μB": {"clean": 2.07, "with_it": 3.3}, "largest_move_of_a_slab_atom_Å": 0.21, "wavenumbers_cm-1": "844i 189 253 318 377 432 635 655 783 972 1033 1078 1221 1407 1481 2969 2996 3043", "structure_Å": "C1 0.00 0.00 2.02; H2 -0.73 0.08 2.84; H3 0.95 -0.43 2.36; H4 -1.27 -0.72 1.23; N5 0.11 1.18 1.20; H6 -0.45 1.94 1.64; Ti(s) -0.02 -0.68 -0.12; Si(s) -2.53 -0.46 -0.06; Ti(s) -1.51 1.95 -0.25; Ti(s) 1.59 1.94 -0.12"}}, "doubts": ["Some of these results are doubtful; see the notes after them."], "notes_on_the_results": {"doubts": ["CH3NH* has no spin in r²SCAN+rVV10, which would make the slab a stronger magnet. Its energy includes rev-vdW-DF2's change with spin less the clean slab's, of -0.04 eV.", "CH3NH* had the program's warning on its electronic state: unconfirmed state.", "CH2NH* has no spin in r²SCAN+rVV10, which would make the slab a stronger magnet. Its energy includes rev-vdW-DF2's change with spin less the clean slab's, of -0.02 eV.", "CH2NH* had the program's warning on its electronic state: unconfirmed state.", "H* has no spin in r²SCAN+rVV10, which would make the slab a stronger magnet. Its energy includes rev-vdW-DF2's change with spin less the clean slab's, of -0.03 eV.", "H* had the program's warning on its electronic state: changed order, unconfirmed state.", "The top has no spin in r²SCAN+rVV10, which would make the slab a stronger magnet. Its energy includes rev-vdW-DF2's change with spin less the clean slab's, of -0.03 eV.", "The top had the program's warning on its electronic state: unconfirmed state."]}, "run_times": ["a search for a fragment's poses with the learned potential PET-MAD (96 atoms): 195 s on 16 vCPUs (Intel Xeon).", "a search for a step's saddles with the learned potential PET-MAD (96 atoms): 1,118 s on 16 vCPUs (AMD EPYC).", "rev-vdW-DF2 search for a saddle and its ends in our DFT code, with the learned potential PET-MAD choosing the steps (96 atoms): 2,410 s on 16 vCPUs (Intel Xeon).", "rev-vdW-DF2 relaxation of a slab in our DFT code (90 atoms): 360 s on 16 vCPUs (AMD EPYC).", "rev-vdW-DF2 single point on a slab in our DFT code, with a search for lower electronic states, 5 runs (90 to 96 atoms): 38 to 9,352 s each on 16 vCPUs (AMD EPYC, Intel Xeon).", "r²SCAN+rVV10 single point on a slab in our DFT code, with a search for lower electronic states, 2 runs (90 to 96 atoms): 334 to 575 s each on 16 vCPUs (Intel Xeon).", "optB88-vdW single point on a slab in our DFT code, with a search for lower electronic states, 2 runs (90 to 96 atoms): 889 to 1,846 s each on 16 vCPUs (AMD EPYC, Intel Xeon).", "RPBE single point on a slab in our DFT code, with a search for lower electronic states, 2 runs (90 to 96 atoms): 859 to 1,175 s each on 16 vCPUs (AMD EPYC).", "searches for saddles and their ends with a learned potential, and not DFT (96 atoms): 39 s on one shared H100.", "rev-vdW-DF2 force constants of an adsorbate by finite differences in our DFT code (96 atoms): 1,565 s on 16 vCPUs (Intel Xeon)."]}